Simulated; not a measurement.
{"formula": "Zr4RhPt", "space_group": "Cmmm", "property": "optical response and colour of a metal", "method": {"name": "r²SCAN", "program": "dft", "known_error": "In our tests on 21 metals, its reflectance near 633 nm missed the measured one by 4 percentage points in the median, but by 19 to 28 in copper, TiN and AuAl₂, and in an earlier test by 38 in VN."}, "notes": ["The spectrum is that of independent particles, without local fields or spin–orbit coupling. The free electrons' damping isn't calculated, but taken as 0.1 eV. The transitions between bands are smeared by 0.1 eV, and their lifetimes, which would smooth peaks and dips, are left out.", "A reflectance is a flat surface's at normal incidence, and the colour is that of its mirror reflection in daylight. They and ε are means over polarisations. The film is free-standing and has that mean ε, and the sunlight is AM1.5G. The sphere is far smaller than the wavelength, and a value for a range is a mean over photon energy.", "The lowest plasmon is taken as the first energy at which ε₁ rises through zero with an ε₂ under 2, or under 5 if that zero is sharp. The strongest peak of energy loss can lie far higher. Over 8 eV ε₁ often grazes zero, so the plasmon can be many eV wide, and another zero could have counted. Its energy hasn't been tested against measurement."], "values": {"unscreened_plasma_energy_of_free_electrons_eV": 4.69, "least_unscreened_plasma_energy_over_polarisations_eV": 4.56, "polarisation_of_plasmon_and_onset": "none, as they are those of the mean ε", "lowest_plasmon_eV": 13.18, "interband_onset_eV": null, "reflectance_percent": {"450 nm": 55, "550 nm": 60, "633 nm": 64, "650 nm": 64}, "permittivity_at_633_nm": {"ε1": -7.4, "ε2": 29}, "interband_ε2": {"0.5 eV": 39, "0.75 eV": 41, "1 eV": 33, "1.25 eV": 36, "1.5 eV": 37, "2 eV": 27, "3 eV": 15, "5 eV": 11}, "plasmonic_quality_−ε1/ε2_at_633_nm": 0.26, "colour_CIELAB": {"L*": 82, "a*": 2, "b*": 4, "C*": 4}, "sunlight_absorbed_by_an_opaque_piece_percent": 38, "daylight_through_a_10_nm_film_percent": 19, "width_of_hyperbolic_range_eV": 0.0, "absorption_of_a_small_sphere_in_water_um2_per_um3": {"400 to 700 nm": 13, "700 to 1350 nm": 3.9}, "mean_interband_ε2_from_800_to_2500_nm": 37}, "structure": {"cell": {"a": 4.725, "b": 10.551, "c": 4.722}, "sites": [["Zr", "4i", 0, 0.3447, 0], ["Zr", "4j", 0, 0.1545, 0.5], ["Rh", "2a", 0, 0, 0], ["Pt", "2c", 0.5, 0, 0.5]], "relaxed_in": "r²SCAN", "starting_structure": "a calculated one from the Open Quantum Materials Database"}, "ground_state": {"method": "r²SCAN", "program": "dft", "energy_above_hull_meV_per_atom": 31, "magnetic_order": "none"}, "notes_on_the_results": {"notes": ["The free electrons' plasma energy is 4.69 eV (4.8 along a, 4.6 along b and 4.7 along c). The mean ε₁ first rises through zero at 1.01 eV, but with an ε₂ of 35 that is too damped to count as a plasmon. The lowest zero that is sharp, or has little loss, is the plasmon at 13.18 eV.", "Up to 8 eV, the mean ε₂ of the transitions between bands has a local peak of 13 at 4.2 eV. It is already over 1 at 0.3 eV, the lowest energy that is looked at, so no onset is given. A clear window, in which it stays under 1 just above the plasmon, is looked for only where the plasmon lies under 5 eV.", "At 633 nm, depending on the polarisation, it reflects 63% along a, 63% along b and 66% along c, a contrast of 3 points.", "The absorption of a small sphere of it in water has no strong, clear peak between 0.5 and 5 eV, but rises to 49 μm² per μm³ by 5 eV. The sphere's plasmon needs ε₁ near −3.5 and a small ε₂.", "From 3.45 eV to 4.04 eV, ε₁ is negative for one polarisation and positive for another, and that is the widest of several such stretches. But to count as hyperbolic it has to be larger in size than ε₂ in both, and no such range is 0.05 eV wide. Within that stretch it comes nearest at 3.69 eV, where ε is −2.0 + 10i along a, 2.6 + 10i along b and −2.6 + 10i along c.", "The remaining notes are on the crystal's structure and ground state.", "The crystal lies 31 meV per atom above another structure of this formula, one from Alexandria in space group I422."]}, "run_times": {"this_property": ["r²SCAN single point with independent-particle optics (6 atoms, 504 k-points, 252-point k-mesh for the optics, 108 bands, k·p interpolation between the k-points): 2.3 min on 4 vCPUs (Intel Xeon)."]}}